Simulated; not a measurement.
{"material": "ZrB₁₂ on 4H-SiC(000-1)", "family": "contacts to silicon carbide", "design": {"semiconductor": "4H-SiC", "face": "(000-1)", "contact": "ZrB12"}, "name": "ZrB₁₂ on 4H-SiC(000-1)", "semiconductor": "4H-SiC", "semiconductor_face": "(000-1)", "contact": "ZrB12", "contact_structure": "relaxed from COD 8100741", "contact_space_group": "Fm-3m", "spin": "none, so any magnetic order is left out", "terminating_element": null, "segregated_element": null, "method": "Periodic cells of alternating semiconductor and contact, each with two interfaces and its own orientation of the contact, which takes the strain. The learned potential PET-MAD chose each cell's endings and arrangement. Our DFT code then relaxed all but the semiconductor's middle in r²SCAN (PAW, 480 eV). A barrier joins r²SCAN's Fermi level to the bulk's HSE06 band edges through the electrostatic potential in that middle, with spin–orbit coupling in the valence edge. It is the named face's, and the interface energy is the mean of that face's and the opposite one's. The interface energy is against the bulk semiconductor and the strained contact, whose strain energy is the learned potential's, at the chemical potentials given, which are in the middle of any range that is left free, and against the pure element for any added atoms. That with no reservoir has each cell at the potentials that favour it least, of those that the two crystals allow. A relaxation has settled once its forces are under 0.12 eV/Å and the next step promises under 0.03 eV, or once they are under 0.35 eV/Å and two steps have gained under 0.03 eV.", "check_against_measurements": {"summary": "This method failed its comparison with measurements on such contacts. Against 8 published barriers of cleanly laid or reacted contacts on bare 6H-SiC, it was 0.39 eV off (root mean square), and 0.18 eV too high on average. Seven more, on oxygen-covered 3C-SiC, were 0.71 eV too low. Over all 15, the difference between two contacts was 0.51 eV off, which is worse than the 0.41 eV of predicting none, and had the right sign in only 12 of 23 pairs that differ by 0.2 eV or more. Most compounds, and interface energies, are unchecked. The calculated gaps are 0.11 to 0.14 eV under the measured ones in Hara's thesis (Kyoto University). So these values are this method's, and aren't known to be a real contact's.", "properties": {}}, "notes": ["with one cell, the barrier is that of the arrangement found, and another search could give a different one", "on this polar face the barrier is rough, as the potential's slope in the semiconductor's middle is followed in a straight line to the face", "every interface is clean and at 0 K; the search lets the outer 3 to 4 Å of each crystal mix, which for a reactive metal can take up most or all of the contact, as that may be only 11 Å thick", "the search is short and can miss the lowest arrangement, and the barriers have no image lowering or band bending", "the k-mesh is shifted to leave out the zone's centre, so states at a band's very edge aren't sampled; a negative barrier means that the Fermi level lies in the band, and its size is rough", "VASP supplied the band edges' small steps from the k-mesh to the true extrema, and the spin–orbit shift", "the search could add or remove outer atoms, so the element that meets the contact needn't be the one that usually ends this face"], "electron_barrier_eV": 1.7, "hole_barrier_eV": 1.43, "hse06_band_gap_eV": 3.14, "interface_energy_J_per_m2": 1.37, "interface_energy_with_no_reservoir_J_per_m2": 1.73, "values_are": "means over the cells", "cells_without_a_result": 0, "barrier_standard_error_eV": 0.27, "barrier_standard_error_is": "from the 0.27 eV by which such a contact's cells usually scatter", "chemical_potentials_against_the_elements_eV": {"Si": -0.36, "C": -0.36, "Zr": -1.48, "B": -0.12}, "cells": [{"contact_face": "(111)", "contact_strains_percent": [1.9, 1.9], "area_angstrom2": 24.6, "formula": "C27B39Si27Zr4", "electron_barrier_eV": 1.7, "hole_barrier_eV": 1.43, "interface_energy_J_per_m2": 1.37, "rough_electron_barrier_at_the_opposite_face_eV": 0.66, "k_mesh": [6, 6, 1], "largest_force_eV_per_angstrom": 0.121, "relaxation_settled": true, "thickest_mixed_layer_angstrom": 0.0, "contact_atoms": 43, "contact_atoms_over_3.6_angstrom_from_the_semiconductors": 29, "structure_from_the_learned_potential": {"lattice_angstrom": [[4.614, 2.664, 0.0], [-4.614, 2.664, 0.0], [-1.545, 0.875, 37.16]], "species": ["B", "B", "B", "B", "B", "B", "B", "B", "B", "Zr", "Si", "Si", "Si", "C", "C", "C", "Si", "Si", "Si", "C", "C", "C", "Si", "Si", "Si", "C", "C", "C", "Si", "Si", "Si", "C", "C", "C", "Si", "Si", "Si", "C", "C", "C", "Si", "Si", "Si", "C", "C", "C", "Si", "Si", "Si", "C", "C", "C", "Si", "Si", "Si", "C", "C", "C", "Si", "Si", "Si", "C", "C", "C", "B", "B", "B", "Zr", "B", "B", "B", "B", "B", "B", "B", "B", "B", "B", "B", "B", "Zr", "B", "B", "B", "B", "B", "B", "B", "B", "B", "B", "B", "B", "Zr", "B", "B", "B"], "cartesian_positions_angstrom": [[-1.489, 2.639, -13.956], [1.546, 2.722, -13.958], [-0.044, 5.307, -13.955], [-3.056, 1.788, -13.929], [0.003, 1.763, -13.928], [3.066, 1.789, -13.929], [-2.376, 2.776, -12.44], [1.871, 1.885, -12.441], [0.517, 0.682, -12.439], [0.005, 3.559, -12.308], [-1.672, 2.601, -10.404], [0.013, 0.154, -10.403], [1.667, 2.58, -10.406], [0.002, 3.554, -9.938], [-1.536, 0.89, -9.718], [-3.073, 3.554, -9.666], [-0.0, 3.555, -7.941], [-1.537, 0.891, -7.841], [-3.075, 3.554, -7.818], [-0.003, 1.797, -7.258], [-1.52, 4.437, -7.258], [1.524, 4.428, -7.258], [-0.003, 1.789, -5.351], [1.53, 4.434, -5.351], [-1.526, 4.438, -5.351], [1.538, 0.89, -4.735], [-1.538, 0.89, -4.73], [0.0, 3.553, -4.715], [1.538, 0.888, -2.832], [-1.538, 0.888, -2.832], [0.0, 3.552, -2.832], [-1.538, 2.664, -2.209], [0.0, 0.0, -2.209], [1.538, 2.664, -2.209], [-1.538, 2.664, -0.315], [0.0, 0.0, -0.315], [1.538, 2.664, -0.315], [1.538, 0.888, 0.315], [-1.538, 0.888, 0.315], [0.0, 3.552, 0.315], [1.538, 0.888, 2.203], [-1.538, 0.888, 2.203], [0.0, 3.552, 2.203], [0.0, 1.776, 2.826], [1.538, 4.44, 2.826], [-1.538, 4.44, 2.826], [-0.0, 1.776, 4.722], [1.538, 4.439, 4.724], [-1.538, 4.439, 4.724], [1.536, 0.888, 5.354], [-1.536, 0.887, 5.354], [-0.0, 3.55, 5.353], [-1.536, 0.888, 7.247], [1.534, 0.887, 7.247], [-0.0, 3.544, 7.246], [0.0, 5.313, 7.868], [-1.549, 2.666, 7.868], [1.546, 2.667, 7.868], [0.01, 5.304, 9.769], [-1.561, 2.661, 9.771], [1.551, 2.678, 9.771], [-1.506, 0.89, 10.409], [1.517, 0.908, 10.41], [-0.011, 3.518, 10.41], [0.797, 1.087, 11.864], [-0.996, 1.423, 11.863], [0.192, 2.806, 11.863], [-1.537, 4.432, 12.84], [-3.488, 2.745, 13.219], [-2.026, 1.636, 13.22], [0.894, 3.59, 13.22], [-0.001, 5.316, 14.668], [1.537, 2.659, 14.67], [-1.544, 2.656, 14.671], [3.118, 3.513, 14.711], [1.539, 0.934, 14.713], [-0.051, 3.52, 14.715], [2.058, 3.533, 16.146], [0.497, 4.43, 16.148], [-2.561, 2.67, 16.15], [0.002, 1.774, 16.795], [2.553, 2.665, 17.508], [-0.503, 4.436, 17.511], [-2.055, 3.532, 17.512], [1.509, 2.669, 18.958], [-1.54, 0.911, 18.955], [0.025, 3.525, 18.955], [-1.54, 2.624, 18.96], [-4.588, 2.668, 18.962], [-3.105, 3.524, 18.959], [-1.019, 3.535, 20.404], [2.038, 1.765, 20.406], [3.589, 2.667, 20.407], [-3.071, 1.773, 21.129], [-0.506, 2.669, 21.759], [1.031, 1.754, 21.76], [-0.53, 0.88, 21.762]]}, "structure_relaxed_in_r2scan": {"lattice_angstrom": [[4.614, 2.664, 0.0], [-4.614, 2.664, 0.0], [-1.544, 0.881, 37.188]], "species": ["B", "B", "B", "B", "B", "B", "B", "B", "B", "Zr", "Si", "Si", "Si", "C", "C", "C", "Si", "Si", "Si", "C", "C", "C", "Si", "Si", "Si", "C", "C", "C", "Si", "Si", "Si", "C", "C", "C", "Si", "Si", "Si", "C", "C", "C", "Si", "Si", "Si", "C", "C", "C", "Si", "Si", "Si", "C", "C", "C", "Si", "Si", "Si", "C", "C", "C", "Si", "Si", "Si", "C", "C", "C", "B", "B", "B", "Zr", "B", "B", "B", "B", "B", "B", "B", "B", "B", "B", "B", "B", "Zr", "B", "B", "B", "B", "B", "B", "B", "B", "B", "B", "B", "B", "Zr", "B", "B", "B"], "cartesian_positions_angstrom": [[-1.489, 2.635, -13.95], [1.532, 2.719, -13.952], [-0.049, 5.296, -13.953], [-3.061, 1.78, -13.957], [-0.003, 1.759, -13.955], [3.063, 1.786, -13.956], [-2.419, 2.733, -12.424], [1.915, 1.855, -12.428], [0.515, 0.714, -12.429], [-0.008, 3.554, -12.311], [-1.685, 2.594, -10.418], [0.015, 0.162, -10.418], [1.672, 2.572, -10.423], [0.0, 3.551, -9.917], [-1.537, 0.888, -9.719], [-3.075, 3.553, -9.657], [-0.0, 3.552, -7.939], [-1.538, 0.888, -7.851], [-3.076, 3.552, -7.823], [-0.004, 1.792, -7.252], [-1.522, 4.436, -7.252], [1.526, 4.428, -7.253], [-0.003, 1.786, -5.353], [1.53, 4.432, -5.353], [-1.528, 4.436, -5.353], [1.538, 0.888, -4.732], [-1.538, 0.888, -4.728], [0.0, 3.552, -4.715], [1.538, 0.888, -2.832], [-1.538, 0.888, -2.832], [0.0, 3.552, -2.832], [-1.538, 2.664, -2.209], [0.0, 0.0, -2.209], [1.538, 2.664, -2.209], [-1.538, 2.664, -0.315], [0.0, 0.0, -0.315], [1.538, 2.664, -0.315], [1.538, 0.888, 0.315], [-1.538, 0.888, 0.315], [0.0, 3.552, 0.315], [1.538, 0.888, 2.203], [-1.538, 0.888, 2.203], [0.0, 3.552, 2.203], [0.0, 1.776, 2.826], [1.538, 4.44, 2.826], [-1.538, 4.44, 2.826], [-0.0, 1.776, 4.723], [1.538, 4.44, 4.726], [-1.538, 4.439, 4.726], [1.535, 0.889, 5.351], [-1.536, 0.889, 5.35], [0.0, 3.549, 5.351], [-1.536, 0.89, 7.245], [1.535, 0.888, 7.245], [0.0, 3.549, 7.245], [-0.001, 5.316, 7.863], [-1.547, 2.67, 7.863], [1.547, 2.669, 7.863], [0.008, 5.306, 9.765], [-1.56, 2.666, 9.764], [1.553, 2.681, 9.764], [-1.504, 0.901, 10.401], [1.511, 0.91, 10.403], [-0.006, 3.516, 10.404], [0.823, 1.096, 11.885], [-0.993, 1.396, 11.883], [0.172, 2.822, 11.883], [-1.536, 4.434, 12.876], [-3.507, 2.738, 13.213], [-2.018, 1.657, 13.214], [0.915, 3.575, 13.213], [-0.003, 5.314, 14.681], [1.546, 2.658, 14.674], [-1.544, 2.664, 14.674], [3.117, 3.516, 14.726], [1.542, 0.933, 14.722], [-0.046, 3.523, 14.726], [2.059, 3.53, 16.162], [0.49, 4.426, 16.167], [-2.56, 2.671, 16.16], [-0.006, 1.769, 16.671], [2.548, 2.659, 17.526], [-0.502, 4.435, 17.53], [-2.054, 3.534, 17.523], [1.529, 2.681, 18.992], [-1.52, 0.919, 18.943], [0.039, 3.536, 18.97], [-1.523, 2.636, 18.961], [-4.586, 2.672, 18.976], [-3.099, 3.532, 18.959], [-1.004, 3.547, 20.41], [2.035, 1.737, 20.418], [3.56, 2.682, 20.406], [-3.077, 1.763, 21.33], [-0.501, 2.68, 21.768], [1.027, 1.736, 21.77], [-0.554, 0.889, 21.766]]}}], "notes_on_the_results": {"notes": ["the search could add or remove atoms at the chemical potentials given, as if from a reservoir, and the interface energy includes what that gained; had the two crystals been their only source, with pure elements left over, the same cells would give 1.73 J/m², or less if those elements reacted in turn"]}, "run_times": ["structure search with the learned potential PET-MAD (97 atoms): 763 s on 16 vCPUs (AMD EPYC).", "r²SCAN relaxation in our DFT code (97 atoms): 163 s on 16 vCPUs (Intel Xeon).", "r²SCAN single point in our DFT code (97 atoms): 142 s on 16 vCPUs (AMD EPYC)."]}